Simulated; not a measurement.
{"formula": "Ca4CrN4", "space_group": "P-1", "property": "refractive index and optical absorption", "method": {"name": "r²SCAN by independent particles, moved to HSE06's gap, without excitons, local fields, phonons or spin–orbit coupling", "program": "dft", "known_error": "We have no test on magnets, and in our tests on 54 other crystals with direct gaps over 1.2 eV, it missed the refractive index measured below the gap by 3% on average."}, "notes": ["HSE06 can open a false gap in a magnetic chalcogenide, pnictide or intermetallic compound of V, Cr, Fe, Co or Ni that is really a metal, or make a real gap far too wide: in one of our tests three times the measured one.", "The onsets share the error of HSE06's gap. In our tests on 44 magnetic insulators of 3d metals, HSE06 missed the measured gap, mostly an edge of absorption, by 0.7 eV on average, and was usually too wide.", "The remaining notes are on the crystal's structure and ground state.", "r²SCAN can choose the wrong magnetic order, or give one to a crystal that really has none."], "caution": "Some of these results are doubtful; see the notes after them.", "values": {"refractive_index_at_long_wavelengths": 2.62, "electronic_permittivity": 6.86, "refractive_index_at_589_nm": 2.86, "refractive_index_at_589_nm_by_polarisation": {"at 8° from a": 2.52, "nearly perpendicular to the ac plane": 2.96, "at 8° from c": 3.19}, "birefringence_at_long_wavelengths": 0.228, "birefringence_at_589_nm": 0.673, "abbe_number": null, "onset_of_direct_absorption_at_1_per_μm_eV": 1.69, "onset_above_band_gap_eV": 0.25, "onset_of_direct_absorption_at_10_per_μm_eV": 1.89, "direct_absorption_at_589_nm_per_μm": 26, "efficiency_of_an_ideal_solar_cell_0.5_μm_thick_by_direct_absorption_percent": 23.8}, "structure": {"cell": {"a": 5.882, "b": 5.997, "c": 8.735, "alpha": 71.63, "beta": 79.55, "gamma": 68.26}, "sites": [["Ca", "2i", 0.2174, 0.4334, 0.3319], ["Ca", "2i", 0.2282, 0.9568, 0.1125], ["Ca", "2i", 0.2685, 0.7807, 0.5229], ["Ca", "2i", 0.2708, 0.5116, 0.9304], ["Cr", "2i", 0.282, 0.1516, 0.7461], ["N", "2i", 0.0293, 0.2936, 0.8896], ["N", "2i", 0.0999, 0.1719, 0.5854], ["N", "2i", 0.4796, 0.8369, 0.853], ["N", "2i", 0.4713, 0.3643, 0.6952]], "relaxed_in": "r²SCAN", "starting_structure": "a calculated one from the Materials Project"}, "ground_state": {"method": "r²SCAN", "program": "dft", "energy_above_hull_meV_per_atom": 45, "magnetic_order": "antiferromagnetic"}, "notes_on_the_results": {"notes": ["Every transition is moved up by 1.08 eV, which makes the least direct gap 1.69 eV, as in HSE06. The band gap in HSE06 is 1.45 eV, and without phonons nothing is absorbed between the two.", "The transition across r²SCAN's least direct gap is weak: its Kane energy 2|p|²/m is 0.17 eV, as a mean over polarisations. No transition at that point up to 3.0 eV higher has a mean Kane energy of 1 eV.", "Some polarisation reaches 1 per μm at 1.69 eV, and at 1.78 eV all of them do, a spread of 0.09 eV. The first polarisation lies at 50° from a and the last at 36° from c, 87° apart.", "Up to 9 eV, the mean ε₂, smoothed by 0.1 eV, has peaks of 6.3 at 2.1 eV, 6.7 at 5.3 eV and 6.8 at 6.3 eV.", "Light of 589 nm lies above the direct gap, so the index there is the real part of a complex one, which we haven't tested and which can change fast with the wavelength. The mean index doesn't rise from 656 nm to 486, where it is 3.44 and 2.14, so it has no Abbe number.", "Sunlight (AM1.5G) offers 31.0 mA/cm² above the band gap of 1.45 eV, of which a film 500 nm thick on a mirror, with no reflection at its front, absorbs 22.7 by direct transitions. With only the radiative loss of a perfect absorber with that gap, a film's efficiency would be 23.8%. That is as uncertain as the absorption near the edge.", "The shift exceeds the gap that it corrects, so the strength of the absorption near the edge is uncertain. Where that absorption is strong, the index is uncertain too, even at long wavelengths. In a magnet one shift for all transitions is crude, and those within an ion's own shell, which colour many such crystals, are missing.", "The remaining notes are on the crystal's structure and ground state.", "Without a U, the gap in r²SCAN of a compound with moments on an open d shell can be several times too narrow."]}, "run_times": {"this_property": ["HSE06 single point with band energies (36 atoms, 16 k-points, bands at 8 k-points, spin-polarised): 96 s on 32 vCPUs (AMD EPYC).", "r²SCAN single point with independent-particle optics (36 atoms, 84 k-points, 42-point k-mesh for the optics, 361 bands, k·p interpolation between the k-points, spin-polarised): 3.2 min on 16 vCPUs (AMD EPYC).", "r²SCAN single point with independent-particle optics (36 atoms, 84 k-points, 1 k-point for the optics, 147 empty bands, spin-polarised): 3.3 min on 16 vCPUs (AMD EPYC).", "Together these used 2.6 vCPU-hours."]}}